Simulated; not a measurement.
{"formula": "Ra2GdOsO6", "space_group": "Fm-3m", "property": "band gap", "method": {"name": "HSE06, without phonons or spin–orbit coupling", "program": "dft", "known_error": "In our one test on a magnet of a 4d or 5d metal HSE06's gap was about 2 eV wider than the measured one, and in 44 magnetic insulators of 3d metals it missed by 0.7 eV on average."}, "notes": ["Whether the gap is direct is judged in the zone of the magnetic cell, which is twice as large as the crystal's primitive cell and folds its bands.", "Spin–orbit coupling, which is left out, may change this gap.", "The remaining notes are on the crystal's structure and ground state.", "Nearly all the compounds of Ra from which the hull is built are copies of like elements' compounds, so a missing competing phase is likelier than usual.", "The magnetic orders were compared without spin–orbit coupling, which is strong on Os, and can change which is lowest.", "r²SCAN can choose the wrong magnetic order, or give one to a crystal that really has none."], "structure": {"cell": {"a": 8.517}, "sites": [["Ra", "8c", 0.25, 0.25, 0.25], ["Gd", "4a", 0, 0, 0], ["Os", "4b", 0.5, 0.5, 0.5], ["O", "24e", 0.2678, 0, 0]], "relaxed_in": "r²SCAN", "starting_structure": "a guess, made by putting other elements into another crystal's structure, with its cell estimated from like compounds, by learned potentials and a fit to DFT's volumes"}, "values": {"band_gap_eV": 1.91, "gap_type": "indirect", "least_direct_gap_eV": 2.07, "band_gap_with_spin_orbit_eV": null}, "ground_state": {"method": "r²SCAN", "program": "dft", "energy_above_hull_meV_per_atom": 0, "band_gap_eV": 0.75, "band_gap_with_spin_orbit_eV": 0.77, "magnetic_order": "antiferromagnetic"}, "notes_on_the_results": {"notes": ["HSE06 with spin–orbit coupling isn't set up here for magnets. The change that the coupling makes in r²SCAN would leave a gap of 1.93 eV, but what it does to this partly filled shell there needn't hold in HSE06."]}, "run_times": {"this_property": ["HSE06 single point with band energies (20 atoms, 18 k-points, bands at 4 k-points, spin-polarised): 34 s on 32 vCPUs (Intel Xeon)."]}}